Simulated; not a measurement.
{"series": "The residual resistivity of silicides with W on sites of the other element, about 3 for each 100 of all the crystal's sites", "what_changes": "the host", "about": "These values are gathered from the members' own records, and the series may have further members that aren't given here. A pair of members is compared in the methods that have both. The methods disagree on it if two put it in opposite orders, each by more than any stated margin, and it's otherwise too close to tell if one is within that margin. Signs are counted likewise. A percentage is null where the mean size is within the margin. Agreement between methods doesn't show that they're right.", "quantities": [{"quantity": "the residual resistivity, in µΩ·cm", "methods_and_checks": ["The Kubo–Greenwood formula on plane-wave DFT in VASP, with our own extrapolation from an added scattering rate η to none, in three random supercells of about 200 sites, with their atoms at rest after relaxations by a learned potential and then PBEsol. The cells' scatter leaves a value unsure by several per cent or more, in all the methods alike, so close members' order is unsure. We didn't calculate whether a crystal would hold so much disorder. We compared about 680 of our results with about 3 defects for each 100 sites, in PBEsol, with the dilute limit by another method and program, which they needn't match exactly. In hosts with ample carriers, about 530 defects with no spin gave a median of 0.99 times that limit, with four fifths between 0.78 and 1.22 times, and all between 0.3 and 2.5. Another 70 weak scatterers, whose limit is under 5 µΩ·cm, gave 0.8 to 2.3 times, and 34 that were run with spin 0.2 to 1.9. In semimetals and other hosts with few carriers, 46 gave 0.1 to 3.3 times. That leaves out the cases that we call unresolved and ten whose guests lay in another place, and no larger amount was compared. The functionals share these errors, so their spread is no bound on them. This method narrowly passed its lab check on crystals. r²SCAN (or PBEsol, for three with moments) was off by a factor of 1.32 on average, where our limit for passing is 1.35, against the measured residual resistivities of 21 crystals with 2 to 26% of vacancies or solutes. It gave 0.6 to 1.3 times the measured value, but 3.5 times for one nitride whose perfect crystal is unstable. It put in the right order all ten pairs that differ only in amount, and whose measured values differ by over 20%. None had interstitials or exchanged atoms, and none was of NiAl, TiN, Ru, Mo, Rh or Ir."], "members": [{"member": "NiSi (MnP type), with 3.1 for each 100 of all its sites, which is 6% of its Ni sites", "r²SCAN": 74.8, "PBEsol": 76.7, "LDA": 76.6}, {"member": "NiSi2 (fluorite), with 2.9 for each 100 of all its sites, which is 9% of its Ni sites", "r²SCAN": 70.7, "PBEsol": 64.3, "LDA": 62.7}, {"member": "TiSi2 (C54), with 2.9 for each 100 of all its sites, which is 9% of its Ti sites", "note": "In r²SCAN, PBEsol and LDA a higher range of η moves the value by over 20%.", "r²SCAN": 16.5, "PBEsol": 16.4, "LDA": 16.4}], "agreement": {"margin": 2.0, "all methods": {"on_each_member's_sign": {"agree": 3, "disagree": 0}, "on_each_pair's_order": {"agree": 3, "disagree": 0}}, "PBEsol against r²SCAN": {"on_each_member's_sign": {"agree": 3, "disagree": 0}, "on_each_pair's_order": {"agree": 3, "disagree": 0}, "mean_difference": -1.53, "mean_absolute_difference_as_percent_of_the_mean_size": 5.2, "mean_absolute_difference_in_changes_between_members_as_percent_of_their_mean_size": 14.2}, "LDA against r²SCAN": {"on_each_member's_sign": {"agree": 3, "disagree": 0}, "on_each_pair's_order": {"agree": 3, "disagree": 0}, "mean_difference": -2.1, "mean_absolute_difference_as_percent_of_the_mean_size": 6.1, "mean_absolute_difference_in_changes_between_members_as_percent_of_their_mean_size": 16.8}}}]}